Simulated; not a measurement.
{"formula": "SmAlGe", "space_group": "I4_1md", "property": "Seebeck coefficient against doping and temperature", "of": {"carriers": "electrons"}, "method": {"name": "Boltzmann equation at a constant relaxation time, on HSE06's bands without spin–orbit coupling, as our own script fitted them to its levels and r²SCAN's", "program": "Our DFT code and BoltzTraP2 26.3.1", "known_error": "In our tests on five undoped semimetals at 300 K, it had the wrong sign in two, and missed the measured coefficients by 8 to 79 μV/K, while it gave another, Fe₂VAl, a false gap of about 1 eV. In later tests with our DFT code on ScAs and WSi₂, whose bands overlap by over 1 eV, it had the right signs, and missed their small coefficients by up to 7 μV/K. Our only test on a doped crystal whose bands overlap by over 0.1 eV in r²SCAN was Cu₃SbSe₄, which is really a semiconductor, and there it missed measured coefficients by up to 370 μV/K. Those tests were with spin–orbit coupling."}, "notes": ["BoltzTraP2 interpolated the bands from 705 k-points that symmetry leaves distinct, and misses further points near the edges by about 3 meV.", "Each mass is that of one parabolic band with as many electrons and the same conductivity or Seebeck coefficient. Those are of the electrons alone, and count the undoped crystal's own among them.", "The values without an axis are for grains of all orientations side by side.", "While one sign of carrier conducts, the coefficient depends on how the relaxation time changes with energy, and not on its length. The second set of values has scattering in proportion to the density of states, which in doped crystals missed measurements by more, nearly always falling short, and sometimes had the wrong sign. Among undoped semimetals it had the measured sign in CoSi, NbP, NbAs, TaAs and ScAs, but on r²SCAN's bands not in Fe₂VAl.", "Doping only moves the Fermi level in the static crystal's bands, which is crude at 10²¹ per cm³. Phonon drag and polarons are left out, and whether the crystal can be so doped or so heated isn't calculated.", "The remaining notes are on the crystal's structure and ground state.", "Sm is calculated as trivalent, with its 4f electrons held in the core, so their moment and levels are left out. Its PAW file is pslibrary's, regenerated with an added f projector that was set by agreement with VASP."], "caution": "Some of these results are doubtful; see the notes after them.", "values": {"net_doping_per_cm3": [1e+18, 1e+19, 1e+20, 1e+21], "seebeck_coefficient_microvolt_per_K": {"300 K": [-2, -7, -38, -55], "600 K": [6, 2, -37, -90], "900 K": [8, 6, -22, -105]}, "seebeck_coefficient_with_scattering_by_density_of_states_microvolt_per_K": {"300 K": [3, 5, 23, 12], "600 K": [12, 12, 18, 11], "900 K": [16, 16, 18, 13]}, "seebeck_coefficient_by_axis_microvolt_per_K": {"a": {"300 K": [-1, -6, -38, -52], "600 K": [4, 0, -36, -84], "900 K": [6, 3, -22, -98]}, "c": {"300 K": [-5, -10, -37, -69], "600 K": [15, 10, -41, -109], "900 K": [18, 14, -21, -126]}}, "conductivity_over_relaxation_time_1e18_per_ohm_m_s": {"300 K": [29, 29, 35, 110], "600 K": [40, 40, 41, 110], "900 K": [56, 56, 56, 110]}, "conductivity_over_relaxation_time_by_axis_1e18_per_ohm_m_s": {"a": {"300 K": [35, 36, 42, 130], "600 K": [48, 48, 50, 130], "900 K": [65, 65, 66, 120]}, "c": {"300 K": [16, 16, 20, 77], "600 K": [23, 23, 24, 76], "900 K": [36, 36, 36, 76]}}, "undoped_seebeck_coefficient_microvolt_per_K": {"300 K": -1, "600 K": 7, "900 K": 9}, "undoped_seebeck_coefficient_with_scattering_by_density_of_states_microvolt_per_K": {"300 K": 3, "600 K": 12, "900 K": 16}, "undoped_seebeck_coefficient_by_axis_microvolt_per_K": {"a": {"300 K": -1, "600 K": 5, "900 K": 6}, "c": {"300 K": -5, "600 K": 16, "900 K": 18}}, "undoped_conductivity_over_relaxation_time_1e18_per_ohm_m_s": {"300 K": 29, "600 K": 40, "900 K": 56}, "undoped_conductivity_over_relaxation_time_by_axis_1e18_per_ohm_m_s": {"a": {"300 K": 35, "600 K": 48, "900 K": 65}, "c": {"300 K": 16, "600 K": 23, "900 K": 36}}, "undoped_carriers_of_each_sign_per_cm3": {"300 K": 4e+19, "600 K": 8.5e+19, "900 K": 1.7e+20}, "fermi_level_above_the_conduction_band_bottom_eV": {"300 K": [0.1, 0.11, 0.16, 0.33], "600 K": [0.1, 0.1, 0.14, 0.31], "900 K": [0.09, 0.09, 0.12, 0.28]}, "conductivity_mass_in_electron_masses": {"300 K": [0.073, 0.076, 0.11, 0.25], "600 K": [0.13, 0.13, 0.15, 0.26], "900 K": [0.19, 0.19, 0.2, 0.28]}, "seebeck_mass_in_electron_masses": {"300 K": [0.4, 0.41, 0.56, 1.9], "600 K": [0.66, 0.67, 0.78, 1.7], "900 K": [1.0, 1.0, 1.1, 1.6]}, "highest_power_factor_over_relaxation_time_1e10_W_per_m_K2_s": {"300 K": 34, "600 K": 88, "900 K": 120}, "doping_at_that_power_factor_per_cm3": {"300 K": 1e+21, "600 K": 1e+21, "900 K": 1e+21}, "seebeck_coefficient_at_that_power_factor_microvolt_per_K": {"300 K": -55, "600 K": -90, "900 K": -105}, "overlap_of_these_bands_eV": 0.24}, "structure": {"cell": {"a": 4.212, "c": 14.609}, "sites": [["Sm", "4a", 0, 0, 0], ["Al", "4a", 0, 0, 0.4158], ["Ge", "4a", 0, 0, 0.5815]], "relaxed_in": "r²SCAN", "starting_structure": "a calculated one from the Materials Project"}, "ground_state": {"method": "r²SCAN", "program": "our DFT code", "energy_above_hull_meV_per_atom": 0, "magnetic_order_without_4f_moments": "none"}, "notes_on_the_results": {"notes": ["The bands are r²SCAN's, corrected by a fit to HSE06's own levels at 80 k-points. Near the edges the fit misses a point that is left out of it by about 17 meV, on average.", "The bands have an overlap of 0.24 eV, against an overlap of 0.22 eV in r²SCAN. A narrow gap or an overlap can change much with the method, and these results with it. The 4f electrons of Sm are held in the core. That leaves out their moments, which would scatter the carriers, and their levels, which may lie in the gap and trap them.", "Within 0.3 eV of their bottom, the conduction bands have minima at a point near k = (0.36, 0, 0.66) (8 valleys), at a point near k = (0.22, 0.2, 0) (4 valleys, 0.16 eV higher) and at a point near k = (0.5, 0.09, 0.49) (8 valleys, 0.29 eV higher). Here k is in the reciprocal axes of the conventional cell. Valleys with a barrier of under 15 meV between them count as one.", "These bands leave out spin–orbit coupling, which our DFT code can't give with the PAW files that we made to hold 4f in the core. It would change the coefficient wherever it splits or moves a band's edge. In VASP's r²SCAN, the bands have an overlap of 0.22 eV with it, and an overlap of 0.25 eV without.", "If the real crystal has a gap, even HSE06 may leave it too narrow or closed, since the structure was relaxed without one, which can move the bonds that set it.", "The undoped crystal's own electrons and holes change the coefficient by 10 μV/K or more up to 10²⁰ per cm³ at 300 K, up to 10²⁰ at 600 K and up to 10²¹ at 900 K, and the second set's often at heavier doping and lower temperature too. Those values, of which some even have their sign reversed, hang on the overlap, and on giving electrons and holes the same relaxation time.", "The undoped values hang on the overlap, and the coefficient above all on the assumption that electrons and holes have the same relaxation time. At 300 K the two sets disagree even in its sign, so the bands alone don't settle it.", "The highest power factor is sought among the dopings of 10¹⁷ to 10²¹ per cm³ that give the coefficient the carriers' own sign, and leave the Fermi level within 0.5 eV of the overlap. At 300, 600 and 900 K it is still rising at one of those limits. At 300 and 600 K its coefficient is under 100 μV/K in size, so the carriers' own conduction of heat would leave a poor thermoelectric.", "The remaining notes are on the crystal's structure and ground state.", "Learned potentials relaxed some other structures of this formula and put them higher, and DFT didn't calculate them, so one may still be lower."]}, "run_times": {"this_property": ["Our DFT code, r²SCAN single point with band energies, 8 runs (6 atoms, 400 k-points): from 9 s (bands at 7 k-points) to 31 s (bands at 261 k-points) on 4 vCPUs (Intel Xeon), summing to 2.4 min.", "Gaussian-process model of a hybrid's correction to the bands, 4 runs: 2 to 3 s each on 4 vCPUs (AMD EPYC), summing to 11 s.", "Our DFT code, HSE06 single point with band energies, 3 runs (6 atoms, 75 k-points, light settings): from 2.0 min (bands at 20 k-points) to 4.2 min (bands at 28 k-points) on 16 vCPUs, summing to 9.0 min.", "BoltzTraP2, band interpolation and Boltzmann transport (6 atoms, 6 bands, 705 irreducible k-points): 36 s on 4 vCPUs (AMD EPYC).", "BoltzTraP2, band interpolation and search for valleys (6 atoms, 6 bands, 705 irreducible k-points): 32 s on 4 vCPUs (AMD EPYC).", "Together these used 2.6 vCPU-hours."]}}